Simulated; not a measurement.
{"formula": "Sr2Mg3Zn4Al", "space_group": "P-4m2", "property": "optical response and colour of a metal", "method": {"name": "r²SCAN", "program": "dft", "known_error": "In our tests on 21 metals, its reflectance near 633 nm missed the measured one by 4 percentage points in the median, but by 19 to 28 in copper, TiN and AuAl₂, and in an earlier test by 38 in VN."}, "notes": ["The spectrum is that of independent particles, without local fields or spin–orbit coupling. The free electrons' damping isn't calculated, but taken as 0.1 eV. The transitions between bands are smeared by 0.1 eV, and their lifetimes, which would smooth peaks and dips, are left out.", "A reflectance is a flat surface's at normal incidence, and the colour is that of its mirror reflection in daylight. They and ε are means over polarisations. The film is free-standing and has that mean ε, and the sunlight is AM1.5G. The sphere is far smaller than the wavelength, and a value for a range is a mean over photon energy. The dip is the lowest clear local minimum from 390 to 750 nm, and its place is only rough.", "The lowest plasmon is taken as the first energy at which ε₁ rises through zero with an ε₂ under 2, or under 5 if that zero is sharp. The strongest peak of energy loss can lie far higher. Over 8 eV ε₁ often grazes zero, so the plasmon can be many eV wide, and another zero could have counted. Its energy hasn't been tested against measurement."], "values": {"unscreened_plasma_energy_of_free_electrons_eV": 4.94, "least_unscreened_plasma_energy_over_polarisations_eV": 3.54, "polarisation_of_plasmon_and_onset": "across c", "lowest_plasmon_eV": 10.92, "interband_onset_eV": null, "reflectance_percent": {"450 nm": 58, "550 nm": 61, "633 nm": 67, "650 nm": 67}, "permittivity_at_633_nm": {"ε1": -10, "ε2": 12}, "dip_in_reflectance": {"wavelength_nm": 500, "reflectance_percent": 50}, "interband_ε2": {"0.5 eV": 85, "0.75 eV": 46, "1 eV": 29, "1.25 eV": 21, "1.5 eV": 17, "2 eV": 12, "3 eV": 9.2, "5 eV": 2.9}, "plasmonic_quality_−ε1/ε2_at_633_nm": 0.83, "colour_CIELAB": {"L*": 82, "a*": 8, "b*": 4, "C*": 9}, "sunlight_absorbed_by_an_opaque_piece_percent": 29, "daylight_through_a_10_nm_film_percent": 37, "width_of_hyperbolic_range_eV": 0.0, "absorption_of_a_small_sphere_in_water_um2_per_um3": {"400 to 700 nm": 22, "700 to 1350 nm": 4.3}, "mean_interband_ε2_from_800_to_2500_nm": 36}, "structure": {"cell": {"a": 4.553, "c": 11.196}, "sites": [["Sr", "2g", 0, 0.5, 0.2482], ["Mg", "1a", 0, 0, 0], ["Mg", "2g", 0, 0.5, 0.6292], ["Zn", "1c", 0.5, 0.5, 0.5], ["Zn", "1d", 0, 0, 0.5], ["Zn", "2g", 0, 0.5, 0.8728], ["Al", "1b", 0.5, 0.5, 0]], "relaxed_in": "r²SCAN", "starting_structure": "a calculated one from the Alexandria database"}, "ground_state": {"method": "r²SCAN", "program": "dft", "energy_above_hull_meV_per_atom": 73, "magnetic_order": "none"}, "notes_on_the_results": {"notes": ["The free electrons' plasma energy is 4.94 eV (5.5 across c and 3.5 along c). The plasmon is given for light polarised across c, where the crystal conducts best. With the transitions between bands, the lowest plasmon lies at 10.92 eV, where that polarisation's ε₁ rises through zero and ε₂, with the free electrons' part, is 0.36.", "Up to 8 eV, the mean ε₂ of the transitions between bands has a local peak of 12 at 2.7 eV. For light polarised across c, the ε₂ of the transitions between bands is already over 1 at 0.3 eV, the lowest energy that is looked at, so no onset is given. A clear window, in which it stays under 1 just above the plasmon, is looked for only where the plasmon lies under 5 eV.", "At 633 nm, depending on the polarisation, it reflects 65% across c and 72% along c, a contrast of 8 points by the unrounded values.", "Between 0.5 and 5 eV, a small sphere of it in water absorbs with its most prominent peak at 2.31 eV, where its cross-section for each volume is 28 μm² per μm³ and ε is −2.7 + 5.4i for the polarisation that absorbs most. By 5 eV that cross-section has risen further, to 185. The sphere's plasmon needs ε₁ near −3.5 and a small ε₂.", "From 2.43 eV to 2.68 eV, ε₁ is negative for one polarisation and positive for another. But to count as hyperbolic it has to be larger in size than ε₂ in both, and no such range is 0.05 eV wide. Within that stretch it comes nearest at 2.56 eV, where ε is −6.2 + 12i across c and 2.2 + 9.7i along c."]}, "run_times": {"this_property": ["r²SCAN single point with independent-particle optics (10 atoms, 256 k-points, 128-point k-mesh for the optics, 130 bands, k·p interpolation between the k-points): 2.0 min on 4 vCPUs (AMD EPYC)."]}}